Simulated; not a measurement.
{"formula": "WMo3Cr4", "space_group": "Pmmm", "property": "magnetic moments under pressure", "method": {"name": "r²SCAN, from cells of slightly less and more volume with the shape and atoms relaxed, at 0 K", "program": "dft", "known_error": "In our tests of r²SCAN on three strongly magnetic metals, the net moment's fall with pressure was within 12% of the measured one in two of them, but three times too small in YFe₂, and in 29 crystals whose d ln m/d ln V was 1 or more, another meta-GGA found no magnetic order in half, and typically differed by a factor of two in the rest."}, "notes": ["The values leave out spin–orbit coupling.", "The remaining notes are on the crystal's structure and ground state.", "r²SCAN puts the magnetic metals Cr, Fe and Co too low in energy beside many of their compounds, so one that has been made can seem unstable, most of all where that element is among its competing phases."], "caution": "The crystal's structure or ground state is in some doubt; see the notes after the results.", "values": {"log_moment_slope_with_log_volume": 10.3, "hydrostatic_bulk_modulus_GPa": 245}, "structure": {"cell": {"a": 3.01, "b": 4.258, "c": 8.515}, "sites": [["W", "1a", 0, 0, 0], ["Mo", "1c", 0, 0, 0.5], ["Mo", "2r", 0, 0.5, 0.2498], ["Cr", "1f", 0.5, 0.5, 0], ["Cr", "1h", 0.5, 0.5, 0.5], ["Cr", "2s", 0.5, 0, 0.2503]], "relaxed_in": "r²SCAN", "starting_structure": "a calculated one from the Alexandria database"}, "ground_state": {"method": "r²SCAN", "program": "dft", "energy_above_hull_meV_per_atom": 173, "magnetic_order": "ferrimagnetic"}, "notes_on_the_results": {"notes": ["With 2% less and more volume (steps of 0.02 in ln V), and the shape and atoms relaxed, in the same magnetic order, the pressure changes by +5.19 and −4.60 GPa, which is a bulk modulus of 245 GPa. Each 1% of volume changes a by 0.34%, b by 0.33% and c by 0.33%.", "The integral of the spin density's size, which is 0.56 μB per atom, changes by −19.54% when squeezed and by +21.60% when stretched, so d ln m/d ln V is 10.28. The net moment changes by −0.089 and +0.077 μB per formula unit.", "The remaining notes are on the crystal's structure and ground state.", "DFT often gives a metal weak moments that the real one lacks, so this one's may not be real."]}, "run_times": {"this_property": ["r²SCAN relaxation in a fixed cell, 6 runs (8 atoms, 800 k-points, spin-polarised): from 10 s (1 step) to 66 s (3 steps) on 16 vCPUs, summing to 4.0 min."]}}